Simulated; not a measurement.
{"formula": "Y5AgSe8", "space_group": "F-43m", "property": "electronic permittivity and Born charges", "method": {"name": "HSE06 perturbation theory, with the ions held, on the structure from r²SCAN+rVV10", "program": "dft", "known_error": "In our tests of HSE06 on 19 crystals without moments, the electronic permittivity was typically 2% from the measured one, and at worst 35% too low."}, "notes": ["The indices and the reflectance, at normal incidence, hold well below the gap and above the vibrations, and the polarisability is by Clausius and Mossotti's relation.", "Tensors have x along a and y in the plane of a and b, and a Born tensor is that of the atom at its site's listed position, with a row for each direction of the field. An element's sites are numbered in the structure's order.", "The structure's stability wasn't tested in HSE06.", "The remaining notes are on the crystal's structure and ground state.", "r²SCAN+rVV10 puts Cu's and Ag's filled d levels too high, so such a compound's gap is typically 0.6 to 1.1 eV too narrow, and can close."], "caution": "Some of these results are doubtful; see the notes after them.", "values": {"electronic_permittivity": 5.73, "refractive_index": 2.39, "principal_refractive_indices": [2.395, 2.395, 2.395], "birefringence": 0.0, "reflectance_below_the_gap": 0.169, "electronic_polarisability_Å3_per_formula_unit": 59.4, "electronic_permittivity_tensor": [[5.73, 0, 0], [0, 5.73, 0], [0, 0, 5.73]], "born_charges_e": [{"site": "Ag", "mean": 1.37}, {"site": "Y1", "mean": 3.48}, {"site": "Y2", "mean": 3.52, "tensor": [[3.52, 0.47, 0.47], [0.47, 3.52, 0.47], [0.47, 0.47, 3.52]]}, {"site": "Se1", "mean": -2.44, "tensor": [[-2.44, -0.34, -0.34], [-0.34, -2.44, -0.34], [-0.34, -0.34, -2.44]]}, {"site": "Se2", "mean": -2.3, "tensor": [[-2.3, 0.01, 0.01], [0.01, -2.3, 0.01], [0.01, 0.01, -2.3]]}]}, "structure": {"cell": {"a": 11.756}, "sites": [["Ag", "4a", 0, 0, 0], ["Y", "4c", 0.25, 0.25, 0.25], ["Y", "16e", 0.6296, 0.6296, 0.6296], ["Se", "16e", 0.3836, 0.3836, 0.3836], ["Se", "16e", 0.8691, 0.8691, 0.8691]], "relaxed_in": "r²SCAN+rVV10", "starting_structure": "a calculated one from the Alexandria database"}, "ground_state": {"method": "r²SCAN+rVV10", "program": "dft", "energy_above_hull_meV_per_atom": 64, "magnetic_order": "none"}, "notes_on_the_results": {"notes": ["Those differ slightly, which adds to the error of any difference between the runs, and can by itself fail a check.", "The field's first k-mesh was too coarse, so HSE06's response is from a finer one.", "The remaining notes are on the crystal's structure and ground state.", "Another structure of this formula, one built by analogy in space group I-4, lies 25 meV per atom below the crystal."]}, "run_times": {"this_property": ["HSE06 single point (14 atoms, 16 k-points): 13 s on 16 vCPUs (AMD EPYC).", "HSE06 DFPT permittivity and Born charges with their ground state (14 atoms, 16 k-points, 16-point k-mesh for the field's response in a reduced basis, 2×2×2 k-mesh for the exact exchange in that response): 26 min on 32 vCPUs (Intel Xeon).", "HSE06 DFPT permittivity and Born charges with their ground state (14 atoms, 4×4×4 k-mesh, further k-points of its own for the field's response): 2.5 min on 32 vCPUs (Intel Xeon).", "Together these used 15 vCPU-hours."]}}